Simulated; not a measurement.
{"fragment": "AlH(CH3)2", "formula": "AlC2H7", "covered_by": "CH2CHCH2*, 3 in the cell, or 2.9 a nm²", "face": "IrAl(110)", "about": "Part of a network of reactions for the thermal atomic layer deposition of IrAl on itself. The slab was cut from the crystal at rev-vdW-DF2's lattice (a = 3.006 Å), and is 6.5 Å thick, with its lowest 50% of atoms held and Al and Ir outermost. In rev-vdW-DF2 it had the lowest surface energy, by only 1 to 3%, of 8 endings of 5 low-index faces that aren't polar, each in its smallest cell, at chemical potentials midway between those of the film's equilibria with its two neighbouring solids. In rev-vdW-DF2's tests of this slab with Cl, CO and an adatom, a finer k-mesh than the energies' moved an energy of adsorption by up to 0.04 eV (2.2%), a wider cell (where the site was the same) by 0.02 eV (1.0%), and more held layers by 0.08 eV (4.1%), where the percentages are of those energies' mean size.", "method": "Plane-wave PAW DFT in our DFT code. rev-vdW-DF2 made the structures and vibrations, from starts that learned potentials proposed, and r²SCAN+rVV10, optB88-vdW and RPBE are single points on those structures. optB88-vdW is close kin to rev-vdW-DF2, so their agreement shows little. RPBE has no dispersion, so it binds large fragments too weakly, to the slab and to each other. A star marks what is adsorbed. Energies are electronic, with no zero-point energy unless they say so. PET-MAD ran with D3 dispersion. The slab is Al32Ir32, with its lowest 32 atoms held, in a cell of 1.02 nm² by 25 Å, with a dipole correction. Its k-mesh is 2×2 shifted for structures and 3×3 for energies, which are extrapolated from a Gaussian smearing of 0.2 eV. Each energy had a search for lower electronic states. rev-vdW-DF2's also tested for a magnet, and the other methods have spin only where it found one. In a bond or a structure the slab's atoms are marked (s) and the layer's (l), and z is from the slab's highest atom under the layer alone. Atoms count as bonded within 1.22 times the sum of their covalent radii plus 0.1 Å, and hollows of different stacking aren't told apart. Wavenumbers are with the slab held still, so by the reduced mass the stretch of a bond to one of its atoms is too low, by up to about half where that atom is much the lighter. The layer is held still too, so the stretch of a heavy atom's bond to one of its light atoms can be several times too low. The layer's copies are spectators, and whatever the equation names is added to them. Every structure has that same count, which stay whole on the slab but are arranged anew, and its energy is taken against the layer alone, as its own search arranged it, which needn't be the lowest way. What is added can squeeze the spectators into the rest of a small cell, which can cost more than on a wide face at this coverage. Only a metal atom that is added, bare or in a complex, may bond to spectators, and not if one of its ligands is their like. Any other bond to one counts as another species, and so as another step. Whether such a layer would form, or last at a process's temperature, isn't tested here.", "the_layer_alone_in_rev-vdW-DF2": {"copies_by_their_bonds": {"C to 1 Ir (×3)": 3}}, "known_errors": ["Against 9 binding energies of H, O and small molecules on Ru, Rh and Ir, derived from measurements, the mean absolute error was 0.33 eV (29% of the mean size) in rev-vdW-DF2, 0.49 (43%) in r²SCAN+rVV10, 0.33 (29%) in optB88-vdW and 0.29 (25%) in RPBE. In rev-vdW-DF2, all of them were too strong. RPBE's error is mostly that of NH₃ and two alkanes, which it binds too weakly or not at all. In rev-vdW-DF2, 7 differences between them of over 0.2 eV (0.61 on average) were 25% off, and 100% had the right sign. So rev-vdW-DF2 missed our pass mark (0.2 eV and 25%, with differences under 50% off and 85% right in sign). Trends between faces are barely tested. No measured case had a halogen, a precursor or a large ligand, or was on Mo or a compound.", "In all 26 whole reactions that were checked against tabulated enthalpies (of metal halides, carbonyls and RuO₄), all four methods put the way from the gaseous precursor to the film too far uphill, by a mean 1.6 to 1.9 eV a molecule (47% to 57% of the mean size). Their spread doesn't show this error, and how it's shared among the steps is unknown.", "That check is of clean faces. Among spectators only two values were checked, water's binding among O on Ru and CO's barrier to burning among O on Rh (with 0.44 of a layer, against the measured 0.5), and the mean absolute error was 0.18 eV (20% of the mean size) in rev-vdW-DF2, 0.33 (37%) in r²SCAN+rVV10, 0.18 (21%) in optB88-vdW and 0.27 (30%) in RPBE. These are too few for a pass.", "A lower arrangement may exist. A fragment that is no step's reactant has seldom had such a start.", "Of 161 random states and tops on covered faces, a search twice as long from another seed found one lower by over 0.1 eV for 29 (18%), by 1.12 eV at most, and only a higher one for 25. It found one for 1 of the 2 that had none.", "In 14 random cases with no spin in the narrower cells, VASP's r²SCAN+rVV10 gave the saddles' heights over their two ends within 0.008 eV of this program's on average (1.0% of their mean size), and 0.04 eV at worst."], "search": "The learned potential PET-MAD relaxed 56 starts, and then 32 changes to the lowest. The starts brought the free molecule down onto the layer or into a hole in it, or took its poses from the clean face, so a lower form may lie behind a barrier. One more had DFT's state on the clean face, held while the spectators settled. Some were set aside, as it broke up (2 starts). Another learned potential relaxed the lowest again. DFT relaxed 8 of the proposed structures. The given state is from one that was taken from the path of a step.", "reaction": "AlH(CH3)2(g) → AlH(CH3)2*", "its_energy_eV": {"covered": {"rev-vdW-DF2": -2.85, "r²SCAN+rVV10": -3.3, "optB88-vdW": -2.81, "RPBE": -1.69, "range": "1.61 eV, 60% of their mean size (0.49 eV without RPBE)", "signs": "agree"}, "clean": {"rev-vdW-DF2": -2.85, "r²SCAN+rVV10": -3.22, "optB88-vdW": -2.78, "RPBE": -2.13}}, "rise_from_the_clean_face_eV": {"rev-vdW-DF2": 0.0, "r²SCAN+rVV10": -0.08, "optB88-vdW": -0.03, "RPBE": 0.44, "range": "0.52 eV, 378% of their mean size (0.08 eV without RPBE)", "signs": "differ, but only by RPBE's"}, "entrance": "PET-MAD pressed the molecule through the layer onto the slab and lifted it off in several ways, and DFT relaxed only the highest point of the lowest one or two, with the height of its centre held and springs that keep its bonds from stretching far, which can raise it. A point whose layer then moved by over 0.8 Å is passed over, so the easiest way in may be lower. It lay 3.4 Å from the slab, and at -0.40 eV against the free molecule in rev-vdW-DF2. So no clear barrier over the gas was seen, but the potential may hide one further in. The layer moved by up to 0.4 Å in that relaxation, so a point further in may lie higher.", "in_rev-vdW-DF2": {"bonded": "Al to 2 Al and 2 Ir; H to 1 Ir", "bonded_on_the_clean_face": "Al to 2 Al and 2 Ir; H to 1 Ir", "bonds_to_the_slab_Å": {"Al1–Ir(s)": [2.52, 2.81], "Al1–Al(s)": [3.04, 3.08], "H10–Ir(s)": [1.65]}, "own_bonds_Å": {"Al1–C2": 1.99, "Al1–C6": 2.0, "Al1–H10": 2.03}, "bader_charge_e": 0.36, "bader_charges_e": {"Al1": 2.17, "C2": -0.68, "C6": -0.68}, "work_function_eV": {"the_layer_alone": 3.97, "with_it": 4.22}, "wavenumbers_cm-1": "92 102 112 141 153 170 223 237 249 279 538 562 568 616 622 690 825 1156 1165 1392 1396 1400 1411 1921 2901 2906 2962 2967 2997 3006", "to_the_nearest_spectators_Å": ["H4–H(l) 2.08", "H9–H(l) 2.11", "H10–H(l) 2.21"], "structure_Å": "Al1 0.00 0.00 2.09; C2 -1.21 1.02 3.30; H3 -1.76 0.31 3.95; H4 -1.96 1.69 2.85; H5 -0.59 1.64 3.98; C6 1.33 -0.91 3.26; H7 1.65 -0.24 4.08; H8 0.85 -1.79 3.74; H9 2.24 -1.28 2.76; H10 1.36 1.40 1.54; Al(s) -1.61 1.45 -0.04; Al(s) 1.93 -1.06 -0.06; Ir(s) -0.65 -0.94 -0.15; Ir(s) 1.04 1.47 -0.07; H(l) -3.68 0.59 2.45; H(l) 2.18 -3.37 2.52; H(l) 2.36 3.09 2.56"}, "doubts": ["Some of these results are doubtful; see the notes after them."], "notes_on_the_results": {"doubts": ["AlH(CH3)2* on the clean face is 0.72 eV higher in rev-vdW-DF2 in the lowest pose found with no bond past the usual limit.", "On PET-MAD 61 of 112 starts of AlH(CH3)2* on the clean face broke up, so it may split as it lands. Its state is only the lowest that stayed whole."]}, "run_times": ["a search for a fragment's layers with the learned potential PET-MAD (144 atoms): 3,051 s on 16 vCPUs (AMD EPYC).", "anneals by molecular dynamics, and relaxations with a learned potential, and not DFT (88 atoms): 95 s on one shared H100.", "relaxations with a learned potential, and not DFT, 2 runs (88 to 98 atoms): 1 to 2 s each on one shared H100.", "rev-vdW-DF2 relaxation of a slab in our DFT code, 12 runs (88 to 98 atoms): 38 to 295 s each on 16 vCPUs (AMD EPYC, Intel Xeon).", "rev-vdW-DF2 single point on a slab in our DFT code, with a search for lower electronic states, 6 runs (88 to 98 atoms): 20 to 311 s each on 16 vCPUs (AMD EPYC, Intel Xeon).", "a search for a fragment's poses with the learned potential PET-MAD (74 atoms): 542 s on 16 vCPUs (AMD EPYC).", "a search for a fragment's poses among spectators with the learned potential PET-MAD (98 atoms): 1,027 s on 16 vCPUs (Intel Xeon).", "a search for spectators' places around a held fragment with the learned potential PET-MAD (98 atoms): 160 s on 16 vCPUs (AMD EPYC).", "r²SCAN+rVV10 single point on a slab in our DFT code, with a search for lower electronic states, 4 runs (88 to 98 atoms): 127 to 371 s each on 16 vCPUs (AMD EPYC, Intel Xeon).", "optB88-vdW single point on a slab in our DFT code, with a search for lower electronic states, 4 runs (88 to 98 atoms): 39 to 108 s each on 16 vCPUs (AMD EPYC, Intel Xeon).", "RPBE single point on a slab in our DFT code, with a search for lower electronic states, 4 runs (88 to 98 atoms): 29 to 53 s each on 16 vCPUs (AMD EPYC, Intel Xeon).", "rev-vdW-DF2 force constants of an adsorbate by finite differences in our DFT code, 2 runs (98 atoms): 524 to 609 s each on 16 vCPUs (Intel Xeon).", "rev-vdW-DF2 relaxation with a molecule's height held in our DFT code, with the learned potential PET-MAD choosing the steps, 2 runs (98 atoms): 111 to 178 s each on 16 vCPUs (Intel Xeon)."]}